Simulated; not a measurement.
{"formula": "Cs2Cu3ZrF12", "space_group": "R-3m", "property": "orbital make-up of the electronic states", "method": {"name": "r²SCAN+U (U = 3 eV on Cu), with Löwdin's projections of the states", "program": "our DFT code", "known_error": "In our tests on eleven compounds of Cr to Ni, VASP's U, which acts on other orbitals than our DFT code's, gave the d states 1 to 9 points more of the valence edge, in one made the lowest empty state another band's, and moved the d states' centre up by up to 0.4 eV and the anion's p down by up to 0.6 in the five where those were compared, while another choice of orbitals often changes a share by 10 to 60% of itself."}, "notes": ["Our DFT code projects the states on free atoms' orbitals, made orthogonal by Löwdin's method, and our own script averages over energy, so counts and shares are approximate.", "A shell's centre is the mean energy of the middle 80% of its filled states, over all its element's atoms, and its marks are the means around their 10% and 90% points. Its count includes its share of the bonds, so a formally empty shell has one too.", "What a shell has below the lowest energy that is counted, as in the 2s bands of N, O and F, is left out, so its count can be short.", "Energies are from the valence-band top, and states are counted down to −12 eV, or −17 for Cs 5p. A shell may have gaps between its marks, so its centre is a mean and needn't be a level. Weight in a distant band can pull a mark far out, and the centre too.", "The U lowers the filled states of the shell that it acts on and raises the empty ones, so these figures depend on its size.", "The shares of the highest filled and the lowest empty state are means over any states that are degenerate with them. Those within 0.3 eV can differ, since a flatter band nearby can outweigh that state.", "The rest of the states lies in shells that aren't named, such as most elements' outer s, or in no orbital, as between the atoms. Most metals' empty p shells aren't projected on, so their neighbours' counts and shares take in part of that weight.", "The empty d shell of Cs isn't projected on, so the other atoms' shares take in part of that weight.", "These states are calculated without spin–orbit coupling, which would split Cs 5p.", "The remaining notes are on the crystal's structure and ground state.", "A non-collinear magnetic order, of which none was calculated, may be lower.", "In our tests on five chlorides and bromides, the gap in r²SCAN with a U was up to 1.5 eV too narrow. We have tested no fluoride, whose gap may be several eV too narrow.", "r²SCAN+U can choose the wrong magnetic order, or give one to a crystal that really has none."], "caution": "The crystal's structure or ground state is in some doubt; see the notes after the results.", "values": {"filled_shells": {"Cs 5p": {"electrons_per_atom": 6.0, "centre_eV": -5.79, "lower_mark_eV": -6.0, "upper_mark_eV": -5.0}, "Cu 3d": {"electrons_per_atom": 9.1, "centre_eV": -2.43, "lower_mark_eV": -4.9, "upper_mark_eV": -0.5}, "Zr 4d": {"electrons_per_atom": 1.5, "centre_eV": -3.95, "lower_mark_eV": -4.6, "upper_mark_eV": -2.8}, "F 2p": {"electrons_per_atom": 5.7, "centre_eV": -2.84, "lower_mark_eV": -4.7, "upper_mark_eV": -1.2}}, "shares_within_0.3_eV_of_the_valence_band_top_percent": {"Cu 3d": 60, "F 2p": 36, "Zr 4d": 1, "the rest": 4}, "shares_within_0.3_eV_of_the_conduction_band_bottom_percent": {"Cu 3d": 82, "F 2p": 14, "the rest": 5}, "shares_of_the_highest_filled_state_percent": {"Cu 3d": 62, "F 2p": 33, "the rest": 4}, "shares_of_the_lowest_empty_state_percent": {"Cu 3d": 84, "F 2p": 11, "the rest": 5}, "other_spins_edge_below_the_valence_band_top_eV": 0.04, "other_spins_edge_above_the_conduction_band_bottom_eV": 0.44, "top_and_bottom_have_opposite_spins": false}, "structure": {"cell": {"a": 7.164, "c": 20.408}, "sites": [["Cs", "6c", 0, 0, 0.3964], ["Cu", "9d", 0.5, 0, 0.5], ["Zr", "3a", 0, 0, 0], ["F", "18h", 0.13, 0.87, 0.1803], ["F", "18h", 0.1351, 0.8649, 0.9452]], "relaxed_in": "r²SCAN+U (U = 3 eV on Cu)", "starting_structure": "a measured one from the Crystallography Open Database"}, "ground_state": {"method": "r²SCAN+U", "program": "our DFT code", "energy_above_hull_meV_per_atom": 5, "magnetic_order": "ferrimagnetic", "kind_of_order_is_decided_in_this_method": false}, "notes_on_the_results": {"notes": ["The highest energy at which Cs 5p holds most of the states is −5.54 eV, with no empty range between that and the next filled states.", "The remaining notes are on the crystal's structure and ground state.", "The crystal lies 5 meV per atom above another structure of this formula, a measured one (COD 4000810) in space group P2_1/m.", "The magnetic order is undecided, since the lowest states are too close to rank with confidence.", "The gap depends on the order: in r²SCAN+U and on the same k-points, another state, with opposed spins and no net moment, has a gap that is 0.17 eV wider.", "In its magnetic order, a distortion shifts atoms by up to 0.01 Å, which is averaged out in the structure that is given.", "The electrons with a U may settle in several states, and this is the lowest that a search found in this cell."]}, "run_times": {"this_property": ["Our DFT code, r²SCAN+U single point with density of states (18 atoms, 5×5×5 k-mesh, 10×10×10 k-mesh for the density of states, spin-polarised): 2.2 min on 16 vCPUs (AMD EPYC)."]}}